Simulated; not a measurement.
{"property": "formation energy and charge levels of a defect in a 2D semiconductor or insulator", "host": "monolayer GaTe (GaSe type)", "formula": "GaTe", "defect": "Bi on a site of Te", "symbol": "Bi_Te", "series": ["Atoms on a site of Te, in monolayer GaTe, with what is put in changing", "Monolayers with Bi on the site of an anion, with the host changing"], "method": "Plane-wave PAW DFT in our DFT code, on a free-standing monolayer that repeats only in its plane, with no symmetry and no vibrations. r²SCAN+rVV10 made 64 rough relaxations in a cell of 36 sites at one k-point, from different sites, remade bonds, random moves and net spins, and from the lowest neutral shapes among 120 relaxations in a learned potential. The search had no starts from the learned potential PET-MAD. In 3,051 other cases its starts gave a neutral form over 0.1 eV (4% of a typical gap) below the other first starts' in 1.0%, and such a form of another defect in 2.4%. That test covered only neutral states. r²SCAN+rVV10 relaxed the lowest few at each charge in the main cell of 144 sites at Γ, and HSE06, which has no dispersion here, relaxed the lowest few of those, and each charge's shape at the next. r²SCAN+rVV10 also tried HSE06's lowest. rev-vdW-DF2 relaxed only r²SCAN+rVV10's lowest, or failing that HSE06's. Each of these three functionals has its own lattice, which is held. Forces were brought under 0.025 eV/Å. The charges from −2 to +2 were tried. The screened hybrid is a single point on HSE06's structure. It is r²SCAN with a share of exact exchange that follows the sheet's calculated screening, from 11% at short range to 100% at long range. Spin–orbit coupling is only in the values that name it, which are single points with any moment along the normal. Each listed charge's lowest state in the main cell was tested by our DFT code's search for lower electronic states. A charged cell is corrected to a lone defect by our own form of the dielectric-slab correction (after Komsa and others, Phys. Rev. X 4, 031044), with r²SCAN+rVV10's static polarisabilities and the far atoms' potentials.", "lab_check_and_known_error": "This kind missed its lab check for levels, sites and ionisation energies, and passed it for the type of doping. The levels were measured by tunnelling in Mo and W dichalcogenides on substrates, while these sheets are free, and are themselves uncertain by 0.1 to 0.35 eV. With spin–orbit shifts added, HSE06's one-electron levels missed 21 measured depths by 0.30 eV on average (14% of the gap, against a mark of 10%), mostly by being shallower, and ordered 87% of clearly different pairs rightly. Its charge transition levels missed 12 by 0.29 eV (15%), the screened hybrid's by 0.27 (14%), and both ordered only 55% rightly. HSE06 had the measured type of doping in 24 of 26 cases, and the site, shape or spin in 10 of 14, some of them measured on thicker crystals, and two hosts' ionisation energies missed by 3% on average. Before doubtful measurements were set aside those were 25 of 29, 10 of 15 and, for three hosts, 6%. No formation energy was checked against a measurement. In r²SCAN+rVV10, and mostly in Mo and W dichalcogenides, a cell about twice as large moved formation energies and levels by 0.02 eV on average (under 1% of the mean energy or gap), though a shallow carrier's can move by 0.2. In that functional VASP repeated 49 formation energies to 0.02 eV on average (0.7% of their mean size), and 99 levels to under 0.01 eV (0.3% of the gap). In 59 cases from across this kind, a search with three times the starts found an HSE06 state that was over 0.1 eV lower (4% of a typical gap) at 10 of 195 charges, by up to 0.85 eV, though at none in a Mo or W dichalcogenide.", "definitions": "A defect counts as named while its guests stay near their sites and no other atom leaves its own by most of a bond. Other defects of the same atoms, such as swaps, weren't searched in full. Charge transition levels are thermodynamic, between the lowest shapes and spins found at each charge, and include the weakly screened energy of charging a sheet in vacuum. Of the band gaps, only the screened hybrid's and G₀W₀'s have that energy too, so a level just beyond another method's edge (a negative depth) can be inside a free sheet's gap. The screened hybrid's depths can be a few tenths of an eV too large, as its gap is mostly wider than G₀W₀'s and lacks spin–orbit coupling. A substrate or a dielectric would narrow the gap, and make donors and acceptors shallower. A carrier spreads over the cell if its mean weight on the outer half of the atoms is over 60% of that on all. A charge that is only such a carrier isn't counted, and a method that doesn't hold a charge has no value for its levels. A defect that is positive at mid-gap acts as a donor, and one that is negative as an acceptor, while a neutral one may still be a deep trap. There two charges are given where a level lies within 0.1 eV, and a neutral defect's spread carrier counts as given up. The screening length is 2π times the in-plane polarisability. One-electron levels are Kohn–Sham eigenvalues above that method's valence band, aligned by the far atoms with no charge correction. They're among the ten bands on either side of the last filled one, less those that spread over the cell. Without spin or spin–orbit coupling each holds two electrons. HSE06's solid reservoirs have r²SCAN+rVV10's cells, which are scaled to its own minimum unless they hold layers, chains or molecules. In a limit that is rich in one of the host's elements, the monolayer sets the other's, and no further compound is considered. A method in which the monolayer is unstable against its elements has no such limits. Heights count from the bent sheet, and nearest atoms are in Å from the defect's middle, with z along the normal. Moments are Hirshfeld's. A small v is a vacancy.", "notes": ["At the charge +2, r²SCAN+rVV10 didn't hold a further hole at the defect.", "At the charge -2, r²SCAN+rVV10 didn't hold a further electron at the defect."], "host_values": {"lattice_constants_Å": {"HSE06": [4.091], "r²SCAN+rVV10": [4.064], "rev-vdW-DF2": [4.107]}, "bonds_in_HSE06_Å": {"Ga–Ga": [2.45], "Ga–Te": [2.67]}, "band_gap_eV": {"HSE06": 2.17, "screened hybrid": 2.83, "r²SCAN+rVV10": 1.85, "rev-vdW-DF2": 1.45, "r²SCAN+rVV10 with spin–orbit coupling": 1.71, "G₀W₀ from r²SCAN, on HSE06's structure": 2.87}, "valence_band_from_the_vacuum_eV": {"HSE06": -5.73, "screened hybrid": -6.09, "r²SCAN+rVV10": -5.54, "rev-vdW-DF2": -5.5, "r²SCAN+rVV10 with spin–orbit coupling": -5.41}, "static_screening_length_in_r²SCAN+rVV10_Å": 44.5, "carriers_trapped_by_the_perfect_sheet": {"about": "In the same cells and methods, the sheet with no defect was searched for a pair of holes or of electrons that traps itself, from joined atoms and broken bonds, and in HSE06 for a single carrier, from a few distortions. A positive depth means that they are lower trapped than in the band, and a negative one that the state is metastable. No barrier to trapping was calculated, and none of this was checked against a measurement.", "states": [{"carriers": "a hole", "structure_in_HSE06": "No bond is made or broken. The largest moment is 0.07 μB, on Te.", "transition": "(+1/0)", "above_the_valence_band_eV": {"HSE06": -0.29, "screened hybrid": 0.07}}]}, "formation_energy_eV_per_formula_unit": {"HSE06": -0.93, "r²SCAN+rVV10": -0.72, "rev-vdW-DF2": -0.58}}, "formation_energy_when_neutral_eV": {"from solid Bi (R-3m) and solid Te (P3_121)": {"HSE06": 1.83, "r²SCAN+rVV10": 1.78, "rev-vdW-DF2": 1.59}, "on the two limits": "They are lower bounds, since a guest's own compounds with the host's elements may form first, which can raise them by several eV.", "Ga-rich, with Bi from solid Bi (R-3m)": {"HSE06": 0.9, "r²SCAN+rVV10": 1.06, "rev-vdW-DF2": 1.01}, "Te-rich, with Bi from solid Bi (R-3m)": {"HSE06": 1.83, "r²SCAN+rVV10": 1.78, "rev-vdW-DF2": 1.59}}, "charge_with_the_Fermi_level_at_mid_gap": {"HSE06": "-1", "screened hybrid": "-1", "r²SCAN+rVV10": "-1", "rev-vdW-DF2": "-1"}, "charges_stable_within_the_gap": {"HSE06": [0, -1], "screened hybrid": [1, 0, -1]}, "charge_transition_levels": [{"transition": "(+1/0)", "from_the_vacuum_eV": {"HSE06": -5.74, "screened hybrid": -5.8, "r²SCAN+rVV10": -5.68, "rev-vdW-DF2": -5.65, "r²SCAN+rVV10 with spin–orbit coupling": -5.54}, "above_the_valence_band_eV": {"HSE06": -0.01, "screened hybrid": 0.29, "r²SCAN+rVV10": -0.14, "rev-vdW-DF2": -0.15, "r²SCAN+rVV10 with spin–orbit coupling": -0.13}, "below_the_conduction_band_eV": {"HSE06": 2.18, "screened hybrid": 2.55, "r²SCAN+rVV10": 1.99, "rev-vdW-DF2": 1.61, "r²SCAN+rVV10 with spin–orbit coupling": 1.84}}, {"transition": "(0/-1)", "from_the_vacuum_eV": {"HSE06": -4.94, "screened hybrid": -4.94, "r²SCAN+rVV10": -4.89, "rev-vdW-DF2": -4.96, "r²SCAN+rVV10 with spin–orbit coupling": -4.78}, "above_the_valence_band_eV": {"HSE06": 0.79, "screened hybrid": 1.15, "r²SCAN+rVV10": 0.64, "rev-vdW-DF2": 0.53, "r²SCAN+rVV10 with spin–orbit coupling": 0.63}, "below_the_conduction_band_eV": {"HSE06": 1.39, "screened hybrid": 1.69, "r²SCAN+rVV10": 1.2, "rev-vdW-DF2": 0.92, "r²SCAN+rVV10 with spin–orbit coupling": 1.09}}], "agreement_of_the_methods": "HSE06, r²SCAN+rVV10 and rev-vdW-DF2 agree on the sign of the formation energy from the elements, and span 0.24 eV, or 13% of the largest. HSE06, screened hybrid, r²SCAN+rVV10 and rev-vdW-DF2 agree on its charge at mid-gap. From the vacuum, the 4 functionals' (+1/0) levels span 0.15 eV, or 7% of HSE06's gap. From the vacuum, the 4 functionals' (0/-1) levels span 0.07 eV, or 3% of HSE06's gap.", "states": [{"charge": 1, "method": "HSE06", "net_spin_μB": 0, "structure": "One Bi lies 0.40 Å inwards from a site of Te, with 3 Ga at 2.67 Å.", "Bader_charges_e": ["Bi -0.12"], "one_electron_levels_in_the_gap_eV": {"HSE06": ["0.55: empty, 37% on Bi, 33% on Ga, 30% on Te"], "r²SCAN+rVV10 with spin–orbit coupling": ["0.29 (×2): empty"]}, "charge_correction_eV": 0.67, "nearest_atoms": ["Bi 0.00 0.00 2.12", "Ga -2.20 1.27 1.30", "Ga 0.00 -2.54 1.29", "Ga 2.20 1.27 1.29", "Ga -2.06 1.19 -1.21", "Ga 0.00 -2.38 -1.22", "Ga 2.07 1.19 -1.22", "Te 2.09 3.61 2.49", "Te 4.18 0.00 2.49", "Te 2.09 -3.62 2.49", "Te -2.09 -3.62 2.49", "Te -2.09 3.62 2.49", "Te -4.18 0.00 2.49"]}, {"charge": 0, "method": "HSE06", "net_spin_μB": 1, "structure": "One Bi lies 0.08 Å inwards from a site of Te, with 3 Ga at 2.69 Å.", "largest_moments_μB": ["Bi 0.47", "Ga 0.05", "Ga 0.05", "Ga 0.05"], "Bader_charges_e": ["Bi -0.20"], "one_electron_levels_in_the_gap_eV": {"HSE06": ["0.12: up, filled, 45% on Te, 37% on Ga, 18% on Bi", "0.84: down, empty, 38% on Ga, 37% on Bi, 25% on Te"], "r²SCAN+rVV10 with spin–orbit coupling": ["0.09 (×2): filled", "0.19: filled", "0.48: empty"]}, "nearest_atoms": ["Bi 0.00 0.00 2.46", "Ga 0.00 -2.44 1.33", "Ga 2.11 1.22 1.32", "Ga -2.11 1.22 1.33", "Te 2.08 3.60 2.52", "Te 4.16 0.00 2.51", "Te -2.08 -3.61 2.52", "Te -2.08 3.60 2.52", "Te 2.08 -3.61 2.51", "Te -4.16 0.00 2.52"], "next_states_found": [{"higher_by_eV": {"HSE06": 0.23}, "net_spin_μB": 1, "structure": "One Bi lies 0.36 Å outwards and 0.05 Å sideways from a site of Te, with 3 Ga at 2.72, 2.80 and 2.85 Å."}]}, {"charge": -1, "method": "HSE06", "net_spin_μB": 0, "structure": "One Bi lies 0.34 Å outwards from a site of Te, with 3 Ga at 2.70 Å.", "Bader_charges_e": ["Bi -0.20"], "one_electron_levels_in_the_gap_eV": {"HSE06": ["0.10 (×2): filled, 50% on Te, 37% on Ga, 13% on Bi", "0.26: filled, 43% on Te, 39% on Ga, 18% on Bi"], "r²SCAN+rVV10 with spin–orbit coupling": ["0.29 (×4): filled"]}, "charge_correction_eV": 0.66, "nearest_atoms": ["Bi 0.00 0.00 2.90", "Ga 0.00 -2.23 1.38", "Ga -1.93 1.12 1.38", "Ga 1.93 1.12 1.37", "Te 4.12 0.01 2.51", "Te -2.06 -3.58 2.51", "Te -2.07 3.57 2.51", "Te 2.06 -3.58 2.51", "Te 2.07 3.57 2.51", "Te -4.13 0.01 2.51"]}], "lowest_neutral_shapes_of_the_search": [{"method": "r²SCAN+rVV10, roughly, in the small cell", "above_the_lowest_eV": 0.0, "net_spin_μB": 1, "structure": "One Bi lies 0.06 Å inwards from a site of Te, with 3 Ga at 2.67 Å."}, {"method": "r²SCAN+rVV10, roughly, in the small cell", "above_the_lowest_eV": 0.1, "net_spin_μB": 1, "structure": "One Bi lies 0.36 Å outwards and 0.05 Å sideways from a site of Te, with 3 Ga at 2.71 and 2.82 (×2) Å."}], "run_times": ["r²SCAN+rVV10 single point in our DFT code (36 atoms): 15 s on 4 vCPUs (AMD EPYC).", "r²SCAN+rVV10 rough relaxations of the search, up to eight in turn, in our DFT code, 16 runs (36 atoms): 56 to 2,297 s each on 4 vCPUs (AMD EPYC 9755).", "relaxations with a learned potential, and not DFT (36 atoms): 2 s on one shared H100.", "r²SCAN+rVV10 single point in our DFT code, 5 runs (144 atoms): 76 to 627 s each on 16 vCPUs (AMD EPYC, AMD EPYC 9755).", "r²SCAN+rVV10 relaxation in our DFT code, 4 runs (144 atoms): 282 to 877 s each on 16 vCPUs (AMD EPYC 9755).", "r²SCAN+rVV10 relaxation in our DFT code, in which at least one calculation stopped for want of memory, 3 runs (144 atoms): 428 to 685 s each on 16 vCPUs (AMD EPYC 9755).", "r²SCAN+rVV10 relaxation in our DFT code, 3 runs (144 atoms): 16 to 29 s each on one H100.", "HSE06 single point in our DFT code (144 atoms): 19 s on one H200.", "HSE06 relaxation in our DFT code, 7 runs (144 atoms): 15 to 29 s each on one H100.", "HSE06 search for a lower electronic state in our DFT code, 3 runs (144 atoms): 49 to 59 s each on one H100.", "r²SCAN+rVV10 search for a lower electronic state in our DFT code, 3 runs (144 atoms): 579 to 1,084 s each on 16 vCPUs (AMD EPYC 9755).", "screened hybrid single point in our DFT code (144 atoms): 62 s on one H200.", "screened hybrid single point with a search for a lower electronic state in our DFT code, 3 runs (144 atoms): 79 to 184 s each on one H100.", "rev-vdW-DF2 single point in our DFT code (144 atoms): 58 s on 16 vCPUs (AMD EPYC).", "rev-vdW-DF2 relaxation with a search for a lower electronic state in our DFT code, 3 runs (144 atoms): 215 to 602 s each on 16 vCPUs (AMD EPYC 9755).", "r²SCAN+rVV10 spin–orbit single point in our DFT code (144 atoms): 23 s on one H200.", "r²SCAN+rVV10 spin–orbit single point with a search for a lower electronic state in our DFT code, 3 runs (144 atoms): 18 to 52 s each on one H100."]}